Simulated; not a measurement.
{"formula": "LaGaTe2", "space_group": "P2_1/m", "property": "point defect", "of": {"defect": "O on Te's site", "site": ["Te", "2e", 0.7043, 0.25, 0.4207]}, "method": {"name": "HSE06 supercell at one k-point, with the atoms held where r²SCAN+rVV10 left them after a search in PBEsol, and corrected for its size", "program": "VASP 6.6.1, with our DFT code for the band gap and the permittivities, and pydefect 0.10.1 for the correction"}, "notes": ["Charges from +2 to −4 were calculated, in a supercell of 48 atoms whose images lie 11.0 Å apart. There, at one mean-value k-point, away from Γ, VASP relaxed 27 defect structures with PBEsol, and then, with r²SCAN+rVV10, the best at each charge that the defect held. A relaxation stops, often at its first step in the second functional, once it is predicted to gain under 4 meV more in the first or 8 meV in the second, and that gain is counted. One that runs out of steps may have up to 50 meV left. The size correction (after Kumagai and Oba) uses a static permittivity of 20 to 39 by axis. Of two sites it is on the one that is lowest at a charge of 0, by 0.02 eV in PBEsol. Its other charges were started only there, and on another site its levels may differ.", "An electron that might trap itself beside it wasn't sought. Only the nearest neighbours are listed, so longer bonds may be left out.", "The remaining notes are on the crystal's structure and ground state.", "The gap in r²SCAN+rVV10 is typically 20 to 30% too narrow, by our tests."], "values": {"host_band_gap_eV": 1.52, "stable_charges": [2, 0, -2], "further_charges_may_be_stable": true, "transition_levels": [{"charges": "+2/0", "above_valence_band_eV": 0.05, "below_conduction_band_eV": 1.47}, {"charges": "0/-2", "above_valence_band_eV": 1.28, "below_conduction_band_eV": 0.24}]}, "structure": {"cell": {"a": 6.293, "b": 4.503, "c": 8.839, "beta": 110.32}, "sites": [["La", "2e", 0.1359, 0.25, 0.2919], ["Ga", "2e", 0.2663, 0.25, 0.8125], ["Te", "2e", 0.7043, 0.25, 0.4207], ["Te", "2e", 0.7241, 0.25, 0.9306]], "relaxed_in": "r²SCAN+rVV10", "starting_structure": "a calculated one from the Alexandria database"}, "ground_state": {"method": "r²SCAN+rVV10", "program": "our DFT code", "energy_above_hull_meV_per_atom": 23, "magnetic_order": "none"}, "notes_on_the_results": {"notes": ["VASP then ran HSE06 on six of the defect's structures and on the perfect cell, with the atoms held. Those are the states that were stable in r²SCAN or might become so, and the hybrid hasn't tested any other charge. The valence-band top is the perfect cell's highest level, moved by r²SCAN's step from its k-point to the true top, and the gap of 1.5 eV is HSE06's by our DFT code. These values leave out spin–orbit coupling, which narrows the ground state's gap by 0.06 eV.", "As the Fermi level rises through the gap, the defect's charge goes from +2 to 0, then −2. (+2/0) lies 0.05 eV above the valence-band top and 1.47 eV below the conduction-band bottom. It takes more than one electron at once, and there the charge +1 lies at most 0.05 eV higher (which is what a free hole adds to the charge of 0), so the size of any negative U isn't known. (0/−2) lies 1.28 eV above the valence-band top and 0.24 eV below the conduction-band bottom. It takes more than one electron at once, but there the charge −1 lies 0.02 eV higher, so near that a negative U isn't shown.", "Counting from the valence-band top, the study from r²SCAN+rVV10's energies, in the same gap, has (0/−2) at 1.17 eV; (−2/−3) at 1.45 eV; (−3/−4) at 1.52 eV.", "At a charge of 0, it has 3 La at 2.26 to 2.42 Å, where Te had 2 Ga at 3.10 Å and 4 La at 3.28 to 3.36 Å (of which 1 La is now 4.30 Å away and 2 Ga are now 4.04 to 4.17 Å away), and lies 1.0 Å off the site, and one La atom has moved 1.0 Å towards the defect's site. At a charge of −2, it has 3 La at 2.21 to 2.36 Å, where Te had 2 Ga at 3.10 Å and 4 La at 3.28 to 3.36 Å (of which 1 La is now 4.38 Å away and 2 Ga are now 3.70 Å away), and lies 1.3 Å off the site, and one La atom has moved 1.3 Å towards the defect's site. At a charge of +2, it has 3 La at 2.29 to 2.37 Å, where Te had 2 Ga at 3.10 Å and 4 La at 3.28 to 3.36 Å (of which 1 La is now 4.40 Å away and 2 Ga are now 4.08 to 4.11 Å away), and lies 1.1 Å off the site, and one La atom has moved 0.8 Å towards the defect's site.", "Much of the conduction-band bottom lies on La, whose 4f levels r²SCAN+rVV10 misplaces, so the defect's levels are less sure than usual. That near the valence-band top, and at so high a charge, (+2/0) may not lie in the gap at all, given the error of the correction for the cell's size. That near the conduction-band bottom, and at so high a charge, (0/−2) may not lie in the gap at all, given the error of the correction for the cell's size."], "on_the_method": {"known_error": "This sort of defect wasn't checked systematically, but donors' levels deeper than 0.1 eV were 0.3 eV from measured ones on average, and anion vacancies' 0.5 eV."}}, "run_times": {"this_property": ["Our DFT code, r²SCAN single point, 2 runs (8 atoms): 6 s (36 k-points) and 18 s (160 k-points) on 4 vCPUs (Intel Xeon).", "Our DFT code, r²SCAN single point with band energies, 4 runs (8 atoms, 36 k-points): from 8 s (bands at 20 k-points) to 18 s (bands at 110 k-points) on 4 vCPUs, summing to 52 s.", "Our DFT code, r²SCAN single point with band energies (8 atoms, 36 k-points, bands at 46 k-points): 5 s on 16 vCPUs (AMD EPYC).", "Our DFT code, HSE06 single point with band energies (8 atoms, 72 k-points, bands at 6 k-points): 4.0 min on 16 vCPUs (Intel Xeon).", "Our DFT code, r²SCAN single point with band energies (8 atoms, 96 k-points, bands at 4 k-points): 7 s on 4 vCPUs (AMD EPYC 9R45).", "Our DFT code, r²SCAN DFPT Γ-point phonons, permittivity and Born charges with their ground state (8 atoms, 96 k-points, 288-point k-mesh for the density and further k-points of its own for the field's response): 99 s on 16 vCPUs (AMD EPYC).", "pydefect, finite-size charge corrections, 36 runs: 2 to 4 s each on 4 vCPUs, summing to 92 s.", "Its runs, timed or not, include those on the perfect crystal, and the semilocal search for the defect's structures."]}}